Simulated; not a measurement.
{"film": "amorphous InGaZnO₄ (cooled at 270 K/ps)", "defect": "one F in place of an O", "series": "F atoms in place of O in amorphous InGaZnO₄ (cooled at 270 K/ps), from site to site", "method": "Plane-wave PAW DFT in our DFT code, at the one k-point (¼, ¼, ¼) and at the film's own fixed lattice. r²SCAN found the structures, with the middle of a smooth cutoff at 330 eV in the searches and then at 540 eV. HSE06, DD-PBE0 and HISS are single points at those structures, at 510 eV. DD-PBE0 has 1/ε∞ = 0.279 of exact exchange, by the film's calculated ε∞, and HISS is a double range-separated hybrid. An even number of electrons was relaxed without spin, and then tested for a lower magnetic state in r²SCAN, but not in the hybrids. \"HSE06, relaxed\" is no single point, but has each structure converged again in HSE06. At each charge DFT relaxed starting structures about the site. Where a first round of those gave a form of the wanted sort, with an even number of electrons, a learned potential proposed more. The lowest form of that sort was taken, which needn't be the lowest in the cell. Where hops were searched, it then settled, step by step, into any lower minimum that it reaches with its charge kept, either over less than 0.2 eV or, if that minimum is no hop away, by a way no higher than its lowest hop. The film wasn't annealed about it. At +1 it's the ion F⁻ at the chosen O's site, or within 2.5 Å of it. At −1, r²SCAN searched for a form that traps two further electrons on metals, of which one lies within 4.2 Å of that site or of the ion. Where there is none, or the level (+1/−1) lies over the conduction edge, it's a shallow donor as far as this search shows, and any such trap is at most metastable. Its starts had the ion at or beside its site, so that form and level are for an ion that has had no time to diffuse away. Parting into a neutral vacancy and a distant ion is often lower, and is estimated apart, where both were calculated. That adds the vacancy's formation energy to that of the added ion that is its cell's lowest in r²SCAN, with no interaction or barrier. Charge 0 wasn't searched, since all three traps of one electron that we tested gave it to the band in a larger cell. A formation energy has the Fermi level at the same method's conduction edge, counts F from ½F₂ and O from ½O₂ at rest, and has Kumagai and Oba's correction for a charge's images. A level (q/q′) is the Fermi level at which those charges' lowest forms tie. Unless they say otherwise, levels are counted from the same method's conduction edge in the perfect cell, with its atoms at rest, so a positive one is in the band. The valence edge is that cell's highest filled level, and a level under it means that the holes would rather be in the band. Two charges' forms may lie at different places, and what is calculated from both then includes the energy of that move. The edges are from a 2×2×2 mesh through Γ. Electrons that spread over more than a quarter of the atoms are the band's, and give no value. Atoms' charges and spins, lengths and harmonic wavenumbers are r²SCAN's, the last with all but the defect's own atoms held. A free energy adds the ideal gases, those atoms' modes and an O₂'s spin states, less the chosen O's three modes for each O of the film that those atoms include or replace, and no other change in the film's vibrations or edges. To see whether the glass itself had relaxed, each of r²SCAN's forms was undone and relaxed, which can miss a gain. A form one hop away wasn't, and may include one. It's the end of a hop that was recorded, and others may end lower. In, Ga and Zn count as bonded to O, F or N within 2.65, 2.35 and 2.5 Å, and to Cl within 0.35 more. Two anions are bonded within 2.1 Å, or 2.3 with Cl. A metal's count of O leaves out an added O₂. Its bond to O is broken or made if it passes that length by 0.15 Å on both sides. Coordinates are in Å from the middle of the defect's anions, or from the O that has most of a lone hole, as are a form's distances to the chosen site and to other forms. The film's change leaves out any atom that is added or taken out, with its bonds.", "film's_making": "The film is modelled by 8 cubic, periodic and stoichiometric cells of 168 atoms, with no surface and no hydrogen of their own. A learned potential cooled each from a melt, at 270 K/ps from 1,900 to 700 K, at no pressure. r²SCAN relaxed the cells to zero pressure, though a cube keeps a shear stress of about 1 GPa, and aged them: it put a vacancy (neutral, and +2) or a proton at each O, or a hydride beside each metal atom, relaxed, undid that and relaxed again, and kept any form that was over 0.04 eV lower with no O–O or metal–metal bond. A wider search can still find lower ones. A sputtered or ALD film isn't made so, and its structure may differ.", "known_errors": "At 30 sites of ten such defects in three compositions, r²SCAN's search was repeated with up to twice the starts and other random shakes. Of their 55 forms, 51 kept their energy within 0.05 eV. The other four differed by 0.3 to 0.5 eV (20 to 35% of r²SCAN's mean gap), two each way, so a search can miss a lower form. The two that fell were among the five traps beside F or Cl, so the level (+1/−1) may well be too high, there by 0.15 eV. In cells four times as large, relaxed again in r²SCAN at the lower cutoff and with no new search, 55 formation energies moved by 0.13 eV, and 39 levels by 0.12 (root mean squares; both about 9% of that gap). Those of charged added O, of two holes and of two trapped electrons moved by up to 0.5. At the same structures, 16 r²SCAN levels differed in VASP by 0.04 eV, and 47 formation energies by 0.08 (root mean squares; 3 and 6% of that gap). From each method's conduction edge, 27 two-electron levels of added O, and of N, F or Cl in an O's place, lay on average 0.60 eV higher in r²SCAN than in the RPA with G₀W₀'s edge, and 0.42 higher in HSE06 (20 and 14% of G₀W₀'s gap). DD-PBE0's and HISS's differed from the RPA's by 2 and 4% of it (root mean squares).", "lab_check": "No energy or level of this defect in an amorphous film was compared with a measurement, so those and their trends with composition are unchecked. In crystals, the enthalpies of making ZnF₂ and GaF₃ from their metals' oxides and F₂, with O₂ given off, were compared with measured ones, at 298 K and with r²SCAN's harmonic modes. HSE06's were 2.5% off (0.05 eV for each F; a root mean square), within our bar of 0.2 eV, r²SCAN's and DD-PBE0's 3%, and HISS's 6%. In crystalline In₂O₃ and ZnO, r²SCAN's search found no form that traps further electrons. That agrees with measured films of In₂O₃ and (Mg,Zn)O, in which F is a shallow donor, though most of their F gives no carrier. HSE06's gap of amorphous InGaZnO₄ is 21% under measured ones, and DD-PBE0's and HISS's are 8 to 9% over.", "cell": {"atoms": "In24 Ga24 Zn24 O96", "side_Å": 13.01, "film's_density_g/cm³": 5.75}, "site": "cell 3, site 101 (In2Ga), an O that was chosen at random, apart from its cell's others", "that_O_in_the_perfect_film": {"its_metals_(and_how_many_O_each_has)": "Ga at 1.82 Å (4 O), In at 2.13 Å (5 O), In at 2.18 Å (5 O)", "Bader_charge_e": -1.31, "electron's_potential_energy_over_the_mean_at_O_eV": 0.07, "atoms_within_3.5_Å_of_it_xyz": "O 0.00 0.00 0.00; Ga -1.48 -0.40 0.99; In 0.99 1.74 -0.73; In 0.97 -1.86 0.59; O -1.11 -2.30 1.11; O 0.50 2.75 1.08; O 1.47 -1.02 2.42; O -1.59 0.67 2.49; O -3.03 -0.74 0.13; O 2.68 0.82 -1.40; O 1.99 -2.17 -1.15; Ga -0.62 2.32 2.48"}, "cell's_gap_eV": {"r²SCAN": 1.24, "HSE06": 2.32, "DD-PBE0": 3.29, "HISS": 3.19, "HSE06, relaxed": 2.4}, "calculated_static_permittivity_in_the_correction": 12.3, "charges": [{"charge": "+1", "starting_structures": "35", "it_is": "a fluoride ion", "its_anions": [{"atom": "F", "its_metals_(and_how_many_O_each_has)": "Ga at 1.91 Å (4 O), In at 2.15 Å (4 O)", "Bader_charge_e": -0.78}], "from_the_chosen_site_Å": 0.91, "film's_change": {"furthest_move": "O by 1.28 Å", "move_over_0.5_Å": "3 O and 1 Zn", "bonds_broken": "1 In–O, 1 Ga–O and 1 Zn–O", "bonds_made": "1 In–O, 1 Ga–O and 1 Zn–O"}, "atoms_within_3.5_Å_xyz": "F 0.00 0.00 0.00; Ga -0.57 -0.93 1.57; In 1.64 1.37 -0.28; O -2.23 -1.27 0.73; O 1.37 -0.77 2.16; O 1.12 2.24 1.58; O 0.74 2.46 -1.79; O -1.06 0.25 2.94; O -0.30 -2.85 1.53; O 3.20 0.30 -1.00; Ga -3.39 -0.61 -0.50; Ga -0.09 1.88 2.94", "its_own_atoms'_wavenumbers_cm⁻¹": [438, 298, 125], "formation_energy_eV": {"r²SCAN": -1.36, "HSE06": -1.2, "DD-PBE0": -0.81, "HISS": -0.87, "HSE06, relaxed": -1.16}, "of_which_the_images'_correction_in_r²SCAN_eV": 0.07, "to_add_for_a_free_energy_eV": {"against": "1 bar of F₂ and 0.2 bar of O₂", "100 °C": -0.07}}, {"charge": "−1", "starting_structures": "41, of which 21 shared their charge with a band, or had no bond to hold it", "it_is": "a fluoride ion, with two electrons trapped near it", "its_anions": [{"atom": "F", "its_metals_(and_how_many_O_each_has)": "Ga at 1.94 Å (4 O), In at 2.14 Å (4 O)", "Bader_charge_e": -0.79}], "trapped_electrons": {"of_the_highest_filled_level": "In with 4 O has 22% (and gains 0.68 e), In with 5 O has 13% (and gains 0.35 e)", "closest_of_those_metals": "In–In at 2.95 Å, against 3.90 in the perfect film"}, "from_the_chosen_site_Å": 1.08, "film's_change": {"furthest_move": "O by 1.51 Å", "move_over_0.5_Å": "2 O and 1 In", "bonds_broken": "1 Ga–O", "bonds_made": "1 Ga–O"}, "atoms_within_3.5_Å_xyz": "F 0.00 0.00 0.00; Ga -0.42 -1.02 1.60; In 1.74 1.23 -0.18; O 1.43 -0.67 2.10; O -2.08 -1.41 0.78; O 1.19 2.22 1.61; O 0.88 2.36 -1.71; O -0.99 0.15 2.98; Ga -3.20 -0.74 -0.48; O -0.09 -2.93 1.56; Ga 0.03 1.75 2.97; O 3.32 0.22 -0.94; O -3.18 1.08 -0.95", "its_own_atoms'_wavenumbers_cm⁻¹": [418, 318, 118], "trapped_electrons'_Kohn–Sham_level_from_the_conduction_edge_eV": {"r²SCAN": -0.12, "HSE06": -0.63, "DD-PBE0": -1.47, "HISS": -1.05, "HSE06, relaxed": -0.85}, "formation_energy_eV": {"r²SCAN": 0.09, "HSE06": -0.14, "DD-PBE0": -0.54, "HISS": -0.36, "HSE06, relaxed": -0.19}, "of_which_the_images'_correction_in_r²SCAN_eV": 0.1, "to_add_for_a_free_energy_eV": {"against": "1 bar of F₂ and 0.2 bar of O₂", "100 °C": -0.07}}], "between_the_charges'_forms_in_r²SCAN_Å": {"+1 and −1": 0.2}, "levels_from_the_conduction_edge_eV": {"(+1/−1)": {"r²SCAN": 0.72, "HSE06": 0.53, "DD-PBE0": 0.13, "HISS": 0.26, "HSE06, relaxed": 0.49}}, "stablest_of_these_charges_at_the_conduction_edge,_before_any_hop": {"r²SCAN": "+1", "HSE06": "+1", "DD-PBE0": "+1", "HISS": "+1", "HSE06, relaxed": "+1"}, "those_methods_agree_on_it": true, "formation_energy_of_this_site's_bare_vacancy,_before_any_settling_elsewhere,_by_charge_eV": {"+2": {"r²SCAN": 3.25, "HSE06": 3.46, "DD-PBE0": 4.33, "HISS": 4.49, "HSE06, relaxed": 3.53}, "0": {"r²SCAN": 3.43, "HSE06": 3.15, "DD-PBE0": 3.21, "HISS": 3.56}}, "energy_of_filling_it_from_½F₂,_with_electrons_at_the_conduction_edge_eV": {"from charge 0 to +1": {"r²SCAN": -4.79, "HSE06": -4.36, "DD-PBE0": -4.01, "HISS": -4.43}, "from charge +2 to +1": {"r²SCAN": -4.61, "HSE06": -4.67, "DD-PBE0": -5.14, "HISS": -5.37, "HSE06, relaxed": -4.69}}, "if_it_parts_into_that_vacancy_and_a_distant_ion": {"added_ions_compared_in_this_cell": 2, "formation_energy_of_the_lowest_at_−1_eV": {"r²SCAN": -3.53, "HSE06": -3.47, "DD-PBE0": -3.92, "HISS": -4.05, "HSE06, relaxed": -3.5}, "its_sum_with_the_neutral_vacancy's_eV": {"r²SCAN": -0.1, "HSE06": -0.32, "DD-PBE0": -0.72, "HISS": -0.5}, "that_sum_over_the_searched_form_at_−1_eV": {"r²SCAN": -0.19, "HSE06": -0.18, "DD-PBE0": -0.18, "HISS": -0.14}, "level_(+1/−1)_with_that_sum,_from_the_conduction_edge_eV": {"r²SCAN": 0.63, "HSE06": 0.44, "DD-PBE0": 0.04, "HISS": 0.19}}, "notes": ["At charge −1, in r²SCAN, the highest filled level lies over the conduction edge or within 0.3 eV of it, so in a larger cell the band may take its electrons.", "In r²SCAN, HSE06, DD-PBE0, HISS and relaxed HSE06 it's a shallow donor here, unless the ion can leave its site behind, and this form at −1 is at most metastable."], "note_on_the_runs": "A run of rough relaxations has up to four, with the time of all and the steps of the longest.", "run_times": ["rough r²SCAN relaxations of a search, in our DFT code, 31 runs (168 atoms): 98 to 3,051 s each on 4 vCPUs (AMD EPYC, Intel Xeon).", "relaxations with a learned potential, and not DFT (168 atoms): 7 s on one shared H100.", "r²SCAN relaxation and single point, in our DFT code, 4 runs (168 atoms): 182 to 270 s each on 8 vCPUs (AMD EPYC, Intel Xeon).", "single points in HSE06, DD-PBE0, HISS, with the search for lower states, in our DFT code, 2 runs (168 atoms): 63 to 86 s each on one H100.", "HSE06 relaxation and single point, in our DFT code, 2 runs (168 atoms): 39 to 44 s each on one H100.", "r²SCAN force constants by finite differences, in our DFT code, 3 runs (168 atoms): 167 to 276 s each on 8 vCPUs (AMD EPYC, Intel Xeon).", "the molecule F₂ in each method, with its modes, in our DFT code (2 atoms): 166 s on 8 vCPUs (AMD EPYC).", "the molecule O₂ in each method, in our DFT code (2 atoms): 69 s on one H200.", "rough r²SCAN relaxations of a search, in our DFT code (168 atoms): 48 s on 8 vCPUs (AMD EPYC).", "single points in HSE06, DD-PBE0, HISS, with the search for lower states, in our DFT code (168 atoms): 41 s on one H200.", "HSE06 relaxation and single point, in our DFT code (168 atoms): 22 s on one H200.", "single points in r²SCAN, HSE06, DD-PBE0, HISS, with the search for lower states, in our DFT code (168 atoms): 120 s on one H200.", "single points in HSE06, with the search for lower states, in our DFT code (168 atoms): 39 s on one H200."]}